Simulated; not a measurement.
{"step": "Al(C2H5)I2* → Al(C2H5)I* + I*", "face": "θ-CuAl₂(001)", "about": "Part of a network of reactions for the thermal atomic layer deposition of CuAl2 on itself. The slab was cut from the crystal at rev-vdW-DF2's lattice (a = 6.044, c = 4.870 Å), and is 7.1 Å thick, with its lowest 55% of atoms held and Al outermost. In rev-vdW-DF2 it had the lowest surface energy of 29 endings of 9 low-index faces that aren't polar, each in its smallest cell, at chemical potentials midway between those of the film's equilibria with its two neighbouring solids. In rev-vdW-DF2's tests of this slab with Cl, CO and an adatom, a finer k-mesh than the energies' moved an energy of adsorption by up to 0.07 eV (5.8%), a wider cell (where the site was the same) by 0.02 eV (1.8%), and more held layers by 0.10 eV (8.0%), where the percentages are of those energies' mean size. The film is taken to be this form of the crystal, though it may grow in another, or be amorphous.", "method": "Plane-wave PAW DFT in our DFT code. rev-vdW-DF2 made the structures and vibrations, from starts that learned potentials proposed, and r²SCAN+rVV10, optB88-vdW and RPBE are single points on those structures. optB88-vdW is close kin to rev-vdW-DF2, so their agreement shows little, and RPBE has no dispersion, so it binds large fragments too weakly. A star marks what is adsorbed. Each fragment is alone in its cell on a clean face, where a film that grows is crowded and rough. Energies are electronic, with no zero-point energy unless they say so. The slab is Al64Cu24, with its lowest 48 atoms held, in a cell of 1.46 nm² by 27.5 Å, with a dipole correction. Its k-mesh is 3×3 for structures and 3×3 for energies, which are extrapolated from a Gaussian smearing of 0.2 eV. Each energy had a search for lower electronic states. rev-vdW-DF2's also tested for a magnet, and the other methods have spin only where it found one. Wavenumbers are with the slab held still, so by the reduced mass the stretch of a bond to one of its atoms is too low, by up to about half where that atom is much the lighter. Reactants and products are each at their lowest found, and apart, from runs that aren't among those timed here. Free molecules and solids were relaxed in rev-vdW-DF2 too, in cells and meshes of their own, and each method has one cutoff for them and the slab. Atoms count as bonded within 1.22 times the sum of their covalent radii plus 0.1 Å, and hollows of different stacking aren't told apart.", "search": "The learned potential PET-MAD began 18 scans and 40 guesses with the bonds half made, and refined the lowest, which it also tried at 24 other places. Another learned potential climbed from 32 copies of the lowest tops. DFT tried 4 of the lowest paths, and a lower one may exist. Moves between sites and conformers are taken to be faster than the step. One calculator jumped between all these structures, which is the likely cause of any warning on its trajectory's energy.", "known_errors": ["Against 15 barriers of small molecules on Ru, Rh, Ir and NiAl, derived from measurements (three are those of functionals that match molecular beams, one of them RPBE), the mean absolute error was 0.41 eV (46% of the mean size) in rev-vdW-DF2, 0.50 (55%) in r²SCAN+rVV10, 0.35 (39%) in optB88-vdW and 0.16 (18%) in RPBE. On average rev-vdW-DF2 put the 7 from the gas 0.56 eV (77%) too low, the 5 splittings on the surface 0.29 eV (31%) too low and the 3 recombinations 0.28 eV (22%) too high. In rev-vdW-DF2, 29 differences between them of over 0.2 eV (0.87 on average) were 58% off, and 86% had the right sign. So rev-vdW-DF2 missed our pass mark (0.2 eV and 25%, with differences under 50% off and 85% right in sign). RPBE met it. Trends between faces are barely tested. No measured case had a halogen, a precursor or a large ligand, or was on Mo or a silicide.", "In all 26 whole reactions that were checked against tabulated enthalpies (of metal halides, carbonyls and RuO₄), all four methods put the way from the gaseous precursor to the film too far uphill, by a mean 1.6 to 1.9 eV a molecule (47% to 57% of the mean size). Their spread doesn't show this error, and how it's shared among the steps is unknown.", "A random 162 steps were searched again on PET-MAD alone, about three times as hard and from another seed. In rev-vdW-DF2 its top was over 0.1 eV lower (about 14% of a typical barrier) in 24, and that much higher in 11. Only 10 of the lower ones were converged saddles that lead to the products, and those were at most 0.5 eV lower.", "As a test of the program alone, VASP made r²SCAN+rVV10 single points on the same structures for 1099 steps of smaller fragments without spin. Its barriers differed from our DFT code's by a mean 0.004 eV (0.6% of their mean size), and by at most 0.03."], "outcome": "The top is a saddle that was converged on DFT's forces, with a negative curvature along its mode. DFT relaxations from its two sides gave the structures before and after it. Those could stop at 0.05 eV/Å, so either may be a shelf and no true minimum.", "top_above_the_reactants_eV": {"rev-vdW-DF2": 0.18, "r²SCAN+rVV10": 0.22, "optB88-vdW": 0.2, "RPBE": 0.21, "range": "0.04 eV, 20% of their mean size (0.04 eV without RPBE)"}, "top_above_the_free_molecule_eV": {"rev-vdW-DF2": -1.81, "r²SCAN+rVV10": -1.74, "optB88-vdW": -1.9, "RPBE": -0.87, "range": "1.03 eV, 65% of their mean size (0.16 eV without RPBE)", "signs": "agree"}, "reaction_energy_eV": {"rev-vdW-DF2": 0.07, "r²SCAN+rVV10": -0.1, "optB88-vdW": 0.09, "RPBE": 0.08, "range": "0.19 eV, of values near zero (0.19 eV without RPBE)", "signs": "differ"}, "rates": {"about": "By transition-state theory, at kT/h over the highest in free energy of the top and the two sides, with no tunnelling, diffusion or count of equivalent paths. Where two fragments meet, a constant is per site, and is to be multiplied by both coverages. The adsorbate's atoms vibrate harmonically on a rigid slab, with imaginary modes and those under 50 cm⁻¹ raised to that, which understates the entropy of what is loosely bound.", "°C": [200, 300, 400], "forward": {"rev-vdW-DF2_zero_point_change_to_the_top_eV": -0.02, "rev-vdW-DF2_prefactor_over_the_top_at_300_°C_per_s": "5.1e+12", "log10_rate_constant_per_s": {"rev-vdW-DF2": [10.9, 11.3, 11.5], "r²SCAN+rVV10": [10.6, 11.0, 11.2], "optB88-vdW": [10.7, 11.1, 11.3], "RPBE": [10.6, 11.0, 11.3], "range": [0.3, 0.3, 0.3], "range_without_RPBE": [0.3, 0.3, 0.3]}}, "backward": {"rev-vdW-DF2_zero_point_change_to_the_top_eV": -0.02, "rev-vdW-DF2_prefactor_over_the_top_at_300_°C_per_s": "4.8e+12", "log10_rate_constant_per_s": {"rev-vdW-DF2": [11.6, 11.8, 11.9], "r²SCAN+rVV10": [9.5, 10.1, 10.5], "optB88-vdW": [11.6, 11.8, 12.0], "RPBE": [11.4, 11.6, 11.8], "range": [2.1, 1.7, 1.5], "range_without_RPBE": [2.1, 1.7, 1.5]}}, "from_the_gas": {"about": "Of an ideal gas that is trapped at every collision, and then either leaves or takes this step, on 15 sites a nm².", "collisions_per_site_and_s_at_10_Pa": [4600.0, 4200.0, 3800.0], "log10_chance_per_collision": {"rev-vdW-DF2": [0.0, 0.0, 0.0], "r²SCAN+rVV10": [0.0, 0.0, 0.0], "optB88-vdW": [0.0, 0.0, 0.0], "RPBE": [0.0, 0.0, 0.0], "range": [0.0, 0.0, 0.0], "range_without_RPBE": [0.0, 0.0, 0.0]}}}, "in_rev-vdW-DF2": {"apart": {"Al(C2H5)I2*": "Al to 1 Al; I to 1 Al (×2)", "Al(C2H5)I*": "Al to 2 Al; I to 1 Al", "I*": "I to 2 Al"}, "along_the_path": {"before": {"eV_against_the_top_on_the_structures_mesh": -0.18, "parting_Al1–I9_Å": 2.75, "bonded": "Al to 1 Al; I to 1 Al (×2)"}, "top": {"eV_against_the_top_on_the_structures_mesh": 0.0, "parting_Al1–I9_Å": 3.51, "bonded": "Al to 3 Al; I to 1 Al (×2)"}, "after": {"eV_against_the_top_on_the_structures_mesh": -0.02, "parting_Al1–I9_Å": 4.13, "bonded": "Al to 3 Al; I to 1 Al (×2)"}}, "at_the_top": {"bonds_to_the_slab_Å": {"Al1–Al(s)": [2.56, 3.01, 3.08], "I9–Al(s)": [2.67], "I10–Al(s)": [2.82]}, "own_bonds_Å": {"Al1–C2": 1.98, "C2–C5": 1.53, "Al1–I10": 2.71}, "bader_charge_e": -1.14, "bader_charges_e": {"Al1": 0.99, "C2": -0.66, "C5": 0.03, "I9": -0.7, "I10": -0.74}, "work_function_eV": {"clean": 4.06, "with_it": 4.38}, "largest_move_of_a_slab_atom_Å": 0.4, "wavenumbers_cm-1": "53i 22 33 35 45 51 67 78 82 109 146 207 220 288 569 581 888 924 981 1149 1205 1357 1388 1435 1448 2908 2918 2952 2968 2976", "structure_Å": "Al1 0.00 0.00 2.35; C2 0.90 -0.84 3.90; H3 0.65 -0.23 4.79; H4 0.44 -1.83 4.08; C5 2.42 -0.95 3.73; H6 2.68 -1.60 2.87; H7 2.91 -1.39 4.61; H8 2.89 0.03 3.55; I9 0.33 3.45 2.92; I10 -2.62 0.34 2.95; Al(s) -0.26 -1.87 0.01; Al(s) 0.89 0.99 0.16; Al(s) -2.18 0.04 0.18; Al(s) -0.08 3.97 0.34"}}, "notes": ["No barrier was sought between the gas and its adsorbed state."], "run_times": ["a search for a fragment's poses with the learned potential PET-MAD (98 atoms): 433 s on 16 vCPUs (AMD EPYC).", "a search for a step's saddles with the learned potential PET-MAD (98 atoms): 710 s on 16 vCPUs (AMD EPYC).", "rev-vdW-DF2 search for a saddle and its ends in our DFT code, with the learned potential PET-MAD choosing the steps, 2 runs (98 atoms): 515 to 1,505 s each on 16 vCPUs (AMD EPYC).", "rev-vdW-DF2 relaxation of a slab in our DFT code (88 atoms): 45 s on 16 vCPUs (AMD EPYC).", "rev-vdW-DF2 single point on a slab in our DFT code, with a search for lower electronic states, 3 runs (88 to 98 atoms): 40 to 265 s each on 16 vCPUs (AMD EPYC).", "r²SCAN+rVV10 single point on a slab in our DFT code, with a search for lower electronic states, 2 runs (88 to 98 atoms): 124 to 244 s each on 16 vCPUs (AMD EPYC).", "optB88-vdW single point on a slab in our DFT code, with a search for lower electronic states, 2 runs (88 to 98 atoms): 56 to 93 s each on 16 vCPUs (AMD EPYC).", "RPBE single point on a slab in our DFT code, with a search for lower electronic states, 2 runs (88 to 98 atoms): 32 to 35 s each on 16 vCPUs (AMD EPYC).", "searches for saddles and their ends with a learned potential, and not DFT (98 atoms): 21 s on one shared H100.", "rev-vdW-DF2 force constants of an adsorbate by finite differences in our DFT code, 2 runs (98 atoms): 614 to 748 s each on 16 vCPUs (AMD EPYC)."]}